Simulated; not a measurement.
{"material": "amorphous C₈₂Si₁₈ at 2.213 g/cm³", "family": "covalent amorphous films", "design": {"base": "C", "second": "Si", "second_percent": 18, "third": null, "third_percent": 0, "fourth": null, "fourth_percent": 0, "packing": 74}, "nominal_atomic_percent": {"C": 82.0, "Si": 18.0}, "method": "One cell of this glass, which learned potentials quenched from the melt and DFT then relaxed. One cell's values scatter about the glass's. Springs hindered gas molecules from forming while it was hot, and where there is Si they also hinder any O from bonding to C or H. The density is an input. So fast a quench leaves far more dangling bonds than a real film has, and the composition may really crystallise or unmix. VASP then calculated the cells in r²SCAN+rVV10 at one k-point, without spin. A cell counts as relaxed if no force is over 0.15 eV/Å. A learned potential proposes how the ions follow a strain or a field, and directions in which it slides are pinned. That can leave one cell's modulus a fifth too high. The moduli are Voigt's averages, an upper bound. Neighbours are counted within 0.4 Å of the sum of their covalent radii but not across four-membered rings, and their means are over the atoms other than hydrogen. The mean bond length averages each kind of bond's median, and leaves out bonds to hydrogen. The formation energy is from the elements' crystals and molecules, whose runs had their own cutoff and k-meshes, with no correction. The electrons' responses are plain r²SCAN's. The spectrum is of independent electrons on a finer mesh, with the empty bands raised by HSE06's shift. The index is at 633 nm, from ε∞ in a finite field, with that spectrum's dispersion. A defect's absorption can pull a cell's index below √ε∞.", "check_against_measurements": {"summary": "Against measurements on deposited films, at their measured densities, this method's mean error, and its root-mean-square error in a change, were: Young's modulus 15% high and 31% (9 cases, and 4 with no value); index 31% high and 76% (10 cases, and 7 with no value); dielectric constant κ 4% low and 23% (13 cases, and 1 with no value). Over amorphous materials of all sorts, they were 1% high and 2% for 50 bond lengths, and 1% high and 13% for 53 coordination numbers. The index did no better than predicting no change. No formation energy or thermal conductivity was compared.", "properties": {"Young's modulus": {"bar": "missed, with an error in a change of 31%, against a bar of 22% and 143% for predicting no change", "least_change_taken_as_resolved": "37%"}, "dielectric constant κ": {"bar": "missed, with an error in a change of 23%, against a bar of 15% and 40% for predicting no change", "least_change_taken_as_resolved": "27%"}, "mean bond length": {"bar": "missed, with an error in a change of 2.7% among films, against a bar of 2% and 22% for predicting no change", "least_change_taken_as_resolved": "4%"}, "mean coordination number": {"bar": "missed, with an error in a change of 13% (15% among films), against a bar of 10% and 69% for predicting no change", "least_change_taken_as_resolved": "17%"}}, "failed": {"refractive index": "an error in a change of 76%, against a bar of 3.5% and 18% for predicting no change"}}, "atoms_in_the_cell": {"C": 82, "Si": 18}, "density_g_per_cm3": 2.213, "youngs_modulus_gpa": 222.158, "mean_coordination": 3.36, "mean_bond_length_angstrom": 1.639, "formation_energy_ev_per_atom": 0.56, "pressure_gpa": -2.558, "bulk_modulus_gpa": 136.183, "shear_modulus_gpa": 90.447, "hse06_gap_between_levels_at_gamma_ev": 0.208, "failures": ["It gave no response to a field. Its gap in r²SCAN is under 0.25 eV, which is too narrow for a finite field."], "structure_from_the_learned_potential": {"cubic_cell_side_angstrom": 10.38, "positions_angstrom": {"C": [[6.146, 4.733, 5.734], [5.196, 4.14, 3.473], [3.252, 5.869, 10.244], [6.19, 4.325, 9.841], [0.374, 7.599, 1.23], [1.072, 2.496, 2.296], [5.817, 7.829, 7.818], [9.973, 6.404, 1.042], [4.594, 8.661, 2.015], [2.211, 2.101, 5.984], [2.028, 2.395, 3.428], [5.535, 10.023, 9.008], [5.059, 1.005, 8.973], [7.16, 2.418, 5.422], [4.067, 9.478, 7.191], [3.131, 5.056, 9.1], [3.455, 3.959, 1.234], [6.979, 3.618, 6.117], [6.841, 8.107, 10.083], [8.858, 0.743, 2.042], [10.005, 2.887, 2.481], [8.268, 3.322, 8.585], [7.721, 3.947, 9.908], [0.265, 5.411, 1.886], [8.759, 6.556, 0.382], [6.408, 4.843, 1.606], [7.711, 2.815, 0.837], [6.482, 9.62, 9.942], [5.731, 2.023, 9.699], [5.25, 3.421, 9.52], [1.593, 8.315, 6.019], [5.102, 9.085, 8.013], [2.5, 3.057, 7.009], [6.826, 2.19, 4.059], [5.427, 5.174, 2.46], [5.242, 4.975, 4.69], [3.544, 0.425, 7.173], [6.462, 5.614, 0.337], [4.481, 6.176, 4.64], [9.791, 8.103, 4.913], [7.267, 5.381, 7.63], [0.694, 7.436, 5.156], [9.269, 1.143, 7.6], [2.394, 5.491, 3.329], [1.539, 5.889, 2.159], [3.101, 3.18, 0.156], [8.209, 7.866, 0.28], [7.807, 4.055, 7.323], [3.719, 3.63, 9.203], [3.378, 2.696, 8.058], [2.649, 0.795, 6.14], [5.979, 7.09, 0.527], [5.584, 6.939, 6.711], [6.766, 7.417, 8.756], [6.34, 5.769, 6.666], [1.438, 2.341, 4.754], [7.162, 0.265, 0.275], [10.056, 4.386, 2.807], [4.417, 6.172, 2.122], [1.688, 6.926, 8.963], [3.565, 6.477, 3.42], [2.158, 5.693, 8.278], [6.301, 3.152, 3.151], [1.856, 9.783, 3.198], [5.095, 7.405, 1.51], [1.806, 7.225, 1.371], [7.872, 5.575, 10.075], [9.099, 2.153, 1.411], [6.876, 3.528, 1.903], [7.452, 6.179, 8.727], [9.057, 2.191, 8.607], [8.262, 10.223, 1.052], [10.141, 8.793, 1.397], [2.305, 6.914, 10.27], [4.607, 7.073, 5.691], [3.726, 5.336, 1.049], [8.357, 10.195, 4.769], [8.817, 8.934, 0.917], [10.127, 4.637, 4.187], [9.436, 9.305, 4.372], [6.827, 1.672, 0.151], [3.989, 1.396, 8.089]], "Si": [[2.892, 8.228, 2.621], [1.608, 4.694, 6.844], [3.254, 3.782, 3.035], [10.061, 1.626, 10.131], [2.913, 0.811, 2.521], [9.547, 4.616, 6.191], [1.201, 5.693, 4.759], [7.457, 0.598, 3.393], [10.037, 2.631, 4.535], [8.518, 1.202, 5.915], [0.749, 8.135, 7.83], [10.146, 10.25, 8.555], [2.027, 9.864, 5.026], [10.359, 9.95, 2.778], [5.164, 10.211, 2.632], [3.443, 8.372, 5.944], [1.832, 1.961, 0.678], [9.505, 7.047, 6.425]]}}, "structure_relaxed_by_dft": {"cubic_cell_side_angstrom": 10.38, "positions_angstrom": {"C": [[6.134, 4.708, 5.745], [5.169, 4.117, 3.474], [3.317, 5.907, 10.214], [6.197, 4.325, 9.831], [0.377, 7.59, 1.219], [1.062, 2.588, 2.31], [5.8, 7.805, 7.828], [9.978, 6.391, 1.059], [4.578, 8.677, 1.983], [2.23, 2.111, 5.971], [1.995, 2.402, 3.432], [5.508, 10.009, 9.022], [5.045, 0.999, 8.977], [7.147, 2.39, 5.439], [4.054, 9.471, 7.194], [3.195, 5.098, 9.067], [3.456, 3.986, 1.214], [6.942, 3.57, 6.149], [6.854, 8.098, 10.071], [8.865, 0.736, 2.014], [9.959, 2.878, 2.531], [8.277, 3.334, 8.59], [7.741, 3.941, 9.915], [0.288, 5.387, 1.877], [8.761, 6.547, 0.388], [6.395, 4.825, 1.594], [7.717, 2.824, 0.814], [6.468, 9.606, 9.955], [5.727, 2.019, 9.683], [5.254, 3.424, 9.503], [1.558, 8.316, 6.098], [5.07, 9.07, 8.029], [2.5, 3.063, 7.004], [6.861, 2.217, 4.05], [5.4, 5.157, 2.444], [5.258, 4.965, 4.684], [3.533, 0.428, 7.171], [6.472, 5.613, 0.327], [4.501, 6.174, 4.633], [9.81, 8.121, 4.899], [7.274, 5.367, 7.629], [0.7, 7.446, 5.156], [9.29, 1.156, 7.627], [2.402, 5.488, 3.33], [1.557, 5.874, 2.149], [3.112, 3.199, 0.146], [8.204, 7.852, 0.293], [7.811, 4.029, 7.32], [3.731, 3.655, 9.187], [3.385, 2.714, 8.041], [2.677, 0.807, 6.104], [5.998, 7.082, 0.538], [5.569, 6.914, 6.726], [6.767, 7.405, 8.749], [6.335, 5.75, 6.672], [1.442, 2.405, 4.763], [7.151, 0.26, 0.271], [10.059, 4.372, 2.818], [4.418, 6.186, 2.121], [1.662, 6.922, 8.988], [3.578, 6.475, 3.417], [2.173, 5.699, 8.285], [6.285, 3.133, 3.144], [1.833, 9.786, 3.192], [5.105, 7.414, 1.51], [1.808, 7.214, 1.377], [7.882, 5.564, 10.083], [9.091, 2.156, 1.406], [6.857, 3.512, 1.88], [7.473, 6.169, 8.722], [9.08, 2.214, 8.621], [8.255, 10.204, 1.059], [10.149, 8.789, 1.371], [2.314, 6.926, 10.273], [4.597, 7.049, 5.705], [3.761, 5.36, 1.031], [8.381, 10.208, 4.762], [8.808, 8.918, 0.934], [10.121, 4.632, 4.216], [9.438, 9.305, 4.339], [6.827, 1.668, 0.132], [3.979, 1.401, 8.083]], "Si": [[2.887, 8.227, 2.65], [1.568, 4.699, 6.873], [3.246, 3.776, 3.025], [10.08, 1.648, 10.14], [2.87, 0.792, 2.457], [9.564, 4.66, 6.252], [1.21, 5.701, 4.782], [7.467, 0.617, 3.404], [10.016, 2.656, 4.588], [8.554, 1.222, 5.917], [0.699, 8.121, 7.867], [10.11, 10.235, 8.609], [2.114, 9.823, 5.004], [10.362, 9.93, 2.767], [5.162, 10.248, 2.54], [3.421, 8.336, 5.939], [1.821, 2.005, 0.686], [9.476, 7.082, 6.426]]}}, "run_times": ["melt and quenches on learned NEPs in LAMMPS, and an anneal on PET-MAD-S 1.6, 6 runs (100 atoms): 2,780 to 2,865 s each on 4 vCPUs (Intel Xeon).", "r²SCAN+rVV10 relaxation in VASP, 4 runs (100 atoms): 242 to 678 s each on 16 vCPUs (AMD EPYC, Intel Xeon).", "a step, with no result, 3 runs: 69 to 76 s each on 16 vCPUs (AMD EPYC).", "r²SCAN+rVV10 elastic constants in VASP, 4 runs (100 atoms): 537 to 862 s each on 16 vCPUs (AMD EPYC, Intel Xeon).", "HSE06 levels in VASP, 3 runs (100 atoms): 72 to 108 s each on 16 vCPUs (AMD EPYC, Intel Xeon).", "r²SCAN optical spectrum in VASP, 3 runs (100 atoms): 278 to 399 s each on 16 vCPUs (AMD EPYC, Intel Xeon)."]}